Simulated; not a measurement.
{"material": "Al₃Sc(111) on NiGe(111) (MnP structure)", "family": "metal films on ceramics with which they would react", "design": {"metal": "Al3Sc(111)", "substrate": "NiGe(111)"}, "interface": "Al₃Sc(111) on NiGe(111) (MnP structure)", "metal_structure": "L1₂", "model": "A clean film on a clean face, at 0 K. It is strained to a common cell with at least six of its atoms to a layer, and never to a smaller one or a multiple of that, even where the two lattices match, so it usually meets the face at many different sites. The work of adhesion is the work to part them, or twice the metal's surface energy if that is less. The contact angle follows from it by the Young–Dupré equation.", "method": "r²SCAN+rVV10 with PAW at 450 eV, in the DFT code. The learned potential PET-MAD searched for the face's reconstruction and the film's placing, and DFT relaxed the lowest that it found, with the ceramic's lower half held and the film's outer layers rigid. There is no dipole correction. Each material's crystal and surface energy, and an insulator's band edges, were calculated once beforehand, and aren't among this design's timed runs.", "check_against_measurements": {"summary": "This method failed its check. On 45 pairs that would react, changes in the work of adhesion were 1.3 J/m² from those of liquid drops, mostly read at second hand, where 0.45 was allowed and predicting none gives 0.94. Under half of the large changes had the right sign. The drops' works were divided by 0.78, for temperature. A real drop lies on the products of its reaction, while this film lies on the unreacted crystal. The angle was not scored, and the height and any barrier are unchecked.", "properties": {}}, "known_limit": "The work to part is the strained film's, while the metal's surface energy is the unstrained one. The contact angle, the cap on the work of adhesion and any interface energy therefore mix the two, and may be biased where the strain changes the film's area by over 5%, as it does in this cell. The size of that bias wasn't calculated.", "warnings": ["To fit the cell, the film is strained by over 7% in one direction, far more than a thick film would hold. The work to part is that strained film's, while the metal's surface energy, which sets the contact angle and caps the work of adhesion, is the unstrained one.", "The film is perfectly ordered, and none of its elements is let gather at a face. Its contact angle is only formal."], "work_of_adhesion_J_per_m2": 2.42, "work_to_part_J_per_m2": 2.42, "work_to_part_before_sides_relax_J_per_m2": 2.87, "work_to_part_by_PET_MAD_J_per_m2": 2.02, "given_back_as_sides_relax_J_per_m2": {"film": 0.11, "ceramic": 0.34}, "contact_angle_degrees": 52, "metal_surface_energy_J_per_m2": 1.5, "ceramic_surface_energy_mean_of_both_faces_J_per_m2": 1.65, "first_layer_above_highest_ceramic_atom_angstrom": 1.78, "first_layer_to_nearest_ceramic_atom": {"Al–Ge": {"least_angstrom": 2.55, "mean_angstrom": 2.67, "film_atoms": 12, "film_atoms_near_the_least": 12, "near_means_within_angstrom": 0.35}, "Al–Ni": {"least_angstrom": 2.41, "mean_angstrom": 2.9, "film_atoms": 12, "film_atoms_near_the_least": 8, "near_means_within_angstrom": 0.35}, "Sc–Ge": {"least_angstrom": 2.6, "mean_angstrom": 2.7, "film_atoms": 4, "film_atoms_near_the_least": 4, "near_means_within_angstrom": 0.35}, "Sc–Ni": {"least_angstrom": 2.84, "mean_angstrom": 2.98, "film_atoms": 4, "film_atoms_near_the_least": 4, "near_means_within_angstrom": 0.35}}, "in_the_top_angstrom_of_a_cell_of_the_bare_face": "3 Ge", "area_angstrom2": 122.4, "film_principal_strains": [0.0974, -0.0326], "angle_as_laid_between_film_shortest_in_plane_bond_and_face_shortest_repeat_degrees": 0.0, "k_mesh": [4, 2, 1], "crystals": ["NiGe is indexed in Pnma, with a = 5.301 Å, b = 3.433 Å, c = 5.782 Å, as DFT relaxed it. It started from the Crystallography Open Database's entry 9008935, which PET-MAD relaxed first.", "Al₃Sc is indexed in Pm-3m, with a = 4.079 Å, as DFT relaxed it. It started from the Materials Project's entry mp-2121, which PET-MAD relaxed first."], "structure_relaxed_by_PET_MAD": {"cell_angstrom": [[6.315, 0.0, 0.0], [0.716, 19.381, 0.0], [0.0, 0.0, 28.958]], "elements": ["Ge", "Ge", "Ge", "Ni", "Ni", "Ni", "Ge", "Ge", "Ge", "Ge", "Ge", "Ge", "Ni", "Ni", "Ni", "Ge", "Ge", "Ge", "Ni", "Ni", "Ni", "Ni", "Ni", "Ni", "Ge", "Ge", "Ge", "Ni", "Ni", "Ni", "Ge", "Ge", "Ge", "Ge", "Ge", "Ge", "Ni", "Ni", "Ni", "Ge", "Ge", "Ge", "Ni", "Ni", "Ni", "Ni", "Ni", "Ni", "Ge", "Ge", "Ge", "Ni", "Ni", "Ni", "Ge", "Ge", "Ge", "Ge", "Ge", "Ge", "Ni", "Ni", "Ni", "Ge", "Ge", "Ge", "Ni", "Ni", "Ni", "Ni", "Ni", "Ni", "Ge", "Ge", "Ge", "Ni", "Ni", "Ni", "Ge", "Ge", "Ge", "Ge", "Ge", "Ge", "Ni", "Ni", "Ni", "Ge", "Ge", "Ge", "Ni", "Ni", "Ni", "Ni", "Ni", "Ni", "Al", "Al", "Al", "Al", "Al", "Al", "Al", "Al", "Al", "Al", "Al", "Al", "Sc", "Sc", "Sc", "Sc", "Al", "Al", "Al", "Al", "Al", "Al", "Al", "Al", "Al", "Al", "Al", "Al", "Sc", "Sc", "Sc", "Sc", "Al", "Al", "Al", "Al", "Al", "Al", "Al", "Al", "Al", "Al", "Al", "Al", "Sc", "Sc", "Sc", "Sc", "Al", "Al", "Al", "Al", "Al", "Al", "Al", "Al", "Al", "Al", "Al", "Al", "Sc", "Sc", "Sc", "Sc"], "positions_angstrom": [[0.499, 2.986, 5.5], [4.948, 9.446, 5.5], [3.082, 15.906, 5.5], [5.143, 4.635, 5.874], [3.277, 11.095, 5.874], [1.41, 17.555, 5.874], [0.329, 6.414, 5.765], [4.778, 12.874, 5.765], [2.912, 19.334, 5.765], [2.953, 5.435, 5.924], [1.086, 11.895, 5.924], [5.536, 18.356, 5.924], [6.252, 0.759, 6.163], [4.386, 7.219, 6.163], [2.52, 13.679, 6.163], [4.33, 2.28, 6.201], [2.464, 8.741, 6.201], [0.598, 15.201, 6.201], [2.106, 1.978, 6.999], [6.555, 8.438, 6.999], [4.689, 14.899, 6.999], [1.155, 4.58, 7.229], [5.604, 11.04, 7.229], [3.738, 17.5, 7.229], [5.177, 4.244, 8.124], [3.31, 10.704, 8.124], [1.444, 17.164, 8.124], [3.351, 5.814, 8.326], [1.485, 12.274, 8.326], [5.934, 18.735, 8.326], [0.335, 1.18, 8.425], [4.784, 7.64, 8.425], [2.918, 14.101, 8.425], [2.929, 0.144, 8.519], [1.062, 6.604, 8.519], [5.512, 13.064, 8.519], [4.348, 1.981, 8.674], [2.481, 8.442, 8.674], [0.615, 14.902, 8.674], [2.541, 3.539, 8.74], [0.674, 9.999, 8.74], [5.123, 16.459, 8.74], [0.274, 3.192, 9.642], [4.723, 9.653, 9.642], [2.857, 16.113, 9.642], [5.608, 5.805, 9.914], [3.742, 12.265, 9.914], [1.875, 18.726, 9.914], [3.402, 5.401, 10.667], [1.502, 11.962, 10.663], [5.972, 18.419, 10.682], [3.365, 0.467, 10.831], [1.539, 6.848, 10.78], [5.944, 13.348, 10.776], [4.784, 2.33, 10.993], [2.887, 8.841, 10.919], [1.016, 15.24, 10.96], [1.28, 1.298, 11.583], [5.71, 7.819, 11.399], [3.814, 14.278, 11.332], [2.496, 3.221, 11.08], [0.578, 9.797, 11.059], [5.076, 16.196, 11.079], [0.464, 4.631, 11.589], [4.898, 11.104, 11.574], [2.985, 17.52, 11.584], [4.576, 4.228, 12.384], [2.647, 10.753, 12.292], [0.785, 17.108, 12.34], [5.602, 0.664, 12.482], [3.725, 7.115, 12.297], [1.92, 13.593, 12.39], [3.119, 0.0, 14.389], [1.28, 6.675, 14.303], [5.263, 12.909, 14.362], [1.04, 1.254, 14.316], [5.464, 8.022, 14.012], [3.533, 14.494, 14.619], [2.172, 3.402, 14.155], [0.554, 9.909, 14.097], [4.992, 16.34, 14.117], [5.299, 2.522, 14.067], [3.293, 8.884, 13.974], [1.42, 15.288, 13.968], [0.104, 4.606, 14.191], [4.616, 10.709, 14.063], [2.67, 17.267, 14.175], [4.418, 5.876, 14.188], [2.487, 12.226, 14.173], [0.586, 18.535, 14.224], [2.287, 5.252, 12.833], [0.345, 11.857, 12.873], [4.802, 18.168, 12.761], [3.33, 1.82, 13.012], [1.454, 8.29, 12.75], [5.791, 14.574, 12.887], [6.735, 11.672, 16.315], [3.834, 26.141, 16.396], [7.002, 21.287, 16.452], [3.665, 16.509, 16.355], [8.06, 9.22, 16.431], [5.509, 23.655, 16.312], [8.453, 18.916, 16.344], [5.072, 14.167, 16.597], [5.036, 9.263, 16.2], [8.558, 23.745, 16.444], [5.426, 18.954, 16.489], [8.345, 14.087, 16.479], [3.567, 11.696, 16.532], [6.972, 26.094, 16.534], [3.846, 21.301, 16.354], [6.847, 16.52, 16.404], [3.58, 13.313, 18.814], [6.545, 8.463, 18.741], [3.889, 22.975, 18.734], [6.91, 18.165, 18.75], [5.142, 10.874, 18.724], [8.747, 25.407, 18.751], [5.398, 20.564, 18.743], [8.401, 15.736, 18.744], [8.2, 10.859, 18.751], [5.469, 25.359, 18.759], [8.575, 20.568, 18.758], [5.26, 15.755, 18.791], [6.752, 13.306, 18.77], [3.438, 8.473, 18.706], [7.041, 22.987, 18.782], [3.731, 18.14, 18.763], [3.448, 10.114, 21.103], [7.142, 24.649, 21.103], [3.806, 19.804, 21.103], [6.784, 14.959, 21.103], [8.274, 12.536, 21.103], [5.653, 27.072, 21.103], [8.632, 22.227, 21.103], [5.295, 17.382, 21.103], [5.116, 12.536, 21.103], [8.811, 27.072, 21.103], [5.474, 22.227, 21.103], [8.453, 17.382, 21.103], [6.605, 10.114, 21.103], [3.985, 24.649, 21.103], [6.963, 19.804, 21.103], [3.627, 14.959, 21.103], [6.665, 11.729, 23.458], [4.044, 26.264, 23.458], [7.023, 21.419, 23.458], [3.686, 16.574, 23.458], [8.154, 9.306, 23.458], [5.534, 23.842, 23.458], [8.512, 18.997, 23.458], [5.176, 14.152, 23.458], [4.996, 9.306, 23.458], [8.692, 23.842, 23.458], [5.355, 18.997, 23.458], [8.333, 14.152, 23.458], [3.507, 11.729, 23.458], [7.202, 26.264, 23.458], [3.865, 21.419, 23.458], [6.844, 16.574, 23.458]]}, "structure_relaxed_by_DFT": {"cell_angstrom": [[6.315, 0.0, 0.0], [0.716, 19.381, 0.0], [0.0, 0.0, 28.958]], "elements": ["Ge", "Ge", "Ge", "Ni", "Ni", "Ni", "Ge", "Ge", "Ge", "Ge", "Ge", "Ge", "Ni", "Ni", "Ni", "Ge", "Ge", "Ge", "Ni", "Ni", "Ni", "Ni", "Ni", "Ni", "Ge", "Ge", "Ge", "Ni", "Ni", "Ni", "Ge", "Ge", "Ge", "Ge", "Ge", "Ge", "Ni", "Ni", "Ni", "Ge", "Ge", "Ge", "Ni", "Ni", "Ni", "Ni", "Ni", "Ni", "Ge", "Ge", "Ge", "Ni", "Ni", "Ni", "Ge", "Ge", "Ge", "Ge", "Ge", "Ge", "Ni", "Ni", "Ni", "Ge", "Ge", "Ge", "Ni", "Ni", "Ni", "Ni", "Ni", "Ni", "Ge", "Ge", "Ge", "Ni", "Ni", "Ni", "Ge", "Ge", "Ge", "Ge", "Ge", "Ge", "Ni", "Ni", "Ni", "Ge", "Ge", "Ge", "Ni", "Ni", "Ni", "Ni", "Ni", "Ni", "Al", "Al", "Al", "Al", "Al", "Al", "Al", "Al", "Al", "Al", "Al", "Al", "Sc", "Sc", "Sc", "Sc", "Al", "Al", "Al", "Al", "Al", "Al", "Al", "Al", "Al", "Al", "Al", "Al", "Sc", "Sc", "Sc", "Sc", "Al", "Al", "Al", "Al", "Al", "Al", "Al", "Al", "Al", "Al", "Al", "Al", "Sc", "Sc", "Sc", "Sc", "Al", "Al", "Al", "Al", "Al", "Al", "Al", "Al", "Al", "Al", "Al", "Al", "Sc", "Sc", "Sc", "Sc"], "positions_angstrom": [[0.499, 2.986, 5.5], [4.948, 9.446, 5.5], [3.082, 15.906, 5.5], [5.143, 4.635, 5.874], [3.277, 11.095, 5.874], [1.41, 17.555, 5.874], [0.329, 6.414, 5.765], [4.778, 12.874, 5.765], [2.912, 19.334, 5.765], [2.953, 5.435, 5.924], [1.086, 11.895, 5.924], [5.536, 18.356, 5.924], [6.252, 0.759, 6.163], [4.386, 7.219, 6.163], [2.52, 13.679, 6.163], [4.33, 2.28, 6.201], [2.464, 8.741, 6.201], [0.598, 15.201, 6.201], [2.106, 1.978, 6.999], [6.555, 8.438, 6.999], [4.689, 14.899, 6.999], [1.155, 4.58, 7.229], [5.604, 11.04, 7.229], [3.738, 17.5, 7.229], [5.177, 4.244, 8.124], [3.31, 10.704, 8.124], [1.444, 17.164, 8.124], [3.351, 5.814, 8.326], [1.485, 12.274, 8.326], [5.934, 18.735, 8.326], [0.335, 1.18, 8.425], [4.784, 7.64, 8.425], [2.918, 14.101, 8.425], [2.929, 0.144, 8.519], [1.062, 6.604, 8.519], [5.512, 13.064, 8.519], [4.348, 1.981, 8.674], [2.481, 8.442, 8.674], [0.615, 14.902, 8.674], [2.541, 3.539, 8.74], [0.674, 9.999, 8.74], [5.123, 16.459, 8.74], [0.274, 3.192, 9.642], [4.723, 9.653, 9.642], [2.857, 16.113, 9.642], [5.608, 5.805, 9.914], [3.742, 12.265, 9.914], [1.875, 18.726, 9.914], [3.398, 5.387, 10.644], [1.489, 11.951, 10.655], [5.962, 18.387, 10.67], [3.37, 0.461, 10.838], [1.558, 6.839, 10.779], [5.952, 13.35, 10.774], [4.789, 2.325, 10.99], [2.903, 8.83, 10.914], [1.023, 15.236, 10.96], [1.26, 1.301, 11.516], [5.712, 7.809, 11.379], [3.808, 14.276, 11.308], [2.496, 3.212, 11.071], [0.579, 9.786, 11.053], [5.077, 16.177, 11.088], [0.477, 4.626, 11.564], [4.898, 11.103, 11.572], [2.968, 17.521, 11.571], [4.591, 4.24, 12.349], [2.641, 10.74, 12.279], [0.776, 17.093, 12.359], [5.603, 0.632, 12.446], [3.735, 7.09, 12.29], [1.928, 13.574, 12.371], [3.136, 0.036, 14.347], [1.315, 6.656, 14.264], [5.294, 12.913, 14.364], [1.042, 1.268, 14.28], [5.496, 8.0, 13.986], [3.552, 14.487, 14.594], [2.176, 3.397, 14.14], [0.559, 9.9, 14.06], [5.017, 16.328, 14.088], [5.308, 2.519, 14.028], [3.322, 8.896, 13.949], [1.459, 15.293, 13.953], [0.124, 4.611, 14.14], [4.637, 10.723, 14.046], [2.691, 17.286, 14.138], [4.432, 5.872, 14.182], [2.528, 12.214, 14.149], [0.588, 18.535, 14.212], [2.303, 5.22, 12.787], [0.349, 11.847, 12.854], [4.786, 18.151, 12.729], [3.339, 1.848, 12.975], [1.477, 8.292, 12.722], [5.834, 14.56, 12.876], [6.774, 11.685, 16.254], [3.848, 26.185, 16.327], [7.007, 21.301, 16.402], [3.663, 16.537, 16.304], [8.083, 9.23, 16.378], [5.559, 23.653, 16.28], [8.462, 18.942, 16.298], [5.033, 14.193, 16.574], [5.058, 9.268, 16.164], [8.553, 23.752, 16.409], [5.423, 18.953, 16.448], [8.381, 14.101, 16.455], [3.588, 11.694, 16.495], [6.981, 26.101, 16.475], [3.852, 21.319, 16.317], [6.862, 16.519, 16.363], [3.584, 13.302, 18.779], [6.546, 8.454, 18.714], [3.889, 22.976, 18.702], [6.918, 18.161, 18.707], [5.142, 10.872, 18.702], [8.749, 25.411, 18.703], [5.414, 20.567, 18.699], [8.413, 15.741, 18.705], [8.207, 10.868, 18.713], [5.481, 25.368, 18.715], [8.569, 20.569, 18.717], [5.278, 15.769, 18.757], [6.751, 13.32, 18.684], [3.431, 8.48, 18.64], [7.044, 22.986, 18.714], [3.736, 18.153, 18.682], [3.452, 10.11, 21.046], [7.147, 24.645, 21.046], [3.81, 19.8, 21.046], [6.788, 14.955, 21.046], [8.278, 12.532, 21.046], [5.657, 27.068, 21.046], [8.636, 22.222, 21.046], [5.299, 17.377, 21.046], [5.12, 12.532, 21.046], [8.815, 27.068, 21.046], [5.478, 22.222, 21.046], [8.457, 17.377, 21.046], [6.609, 10.11, 21.046], [3.989, 24.645, 21.046], [6.968, 19.8, 21.046], [3.631, 14.955, 21.046], [6.669, 11.725, 23.401], [4.049, 26.26, 23.401], [7.027, 21.415, 23.401], [3.69, 16.57, 23.401], [8.158, 9.302, 23.401], [5.538, 23.838, 23.401], [8.517, 18.992, 23.401], [5.18, 14.147, 23.401], [5.001, 9.302, 23.401], [8.696, 23.838, 23.401], [5.359, 18.992, 23.401], [8.338, 14.147, 23.401], [3.511, 11.725, 23.401], [7.206, 26.26, 23.401], [3.87, 21.415, 23.401], [6.848, 16.57, 23.401]]}, "notes_on_the_results": {"warnings": ["By PET-MAD's energies of known phases, these two would react, by 0.25 eV an atom. This is their contact before any new phase has grown."]}, "run_times": ["search of a film's placings with PET-MAD (160 atoms): 269 s on 16 vCPUs (AMD EPYC).", "r²SCAN+rVV10 relaxation of a slab, 5 runs (64 to 160 atoms): 44 to 1,876 s each on 16 vCPUs (AMD EPYC, Intel Xeon)."]}